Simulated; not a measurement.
{"formula": "LaSbS2Br2", "space_group": "P2_1/c", "property": "relaxed structure and ground state", "method": {"name": "MS2", "program": "VASP 6.6.1", "in_general": "The crystal is relaxed with density functional theory in VASP, a plane-wave PAW code, using MS2, a meta-GGA functional, with spin. DFT starts from a learned potential's guess (PET-MAD or PET-OMat) where that lies near the starting structure, and from the starting structure too where the guess goes far. A few collinear magnetic orders are tried wherever a moment survives, and the relaxation keeps the starting symmetry unless such an order lowers it. All this is at 0 K, for perfectly ordered crystals, without zero-point energy, spin–orbit coupling, a Hubbard U or long-range dispersion forces. VASP gives the energies, forces and stresses, and our own optimiser moves the atoms and the cell, with the stress corrected for the finite cutoff. In our tests, runs on one structure settled in states up to 0.17 eV per atom apart, and volumes were up to 8% too small."}, "structure": {"cell": {"a": 8.791, "b": 9.251, "c": 17.608, "beta": 103.99}, "sites": [["La", "4e", 0.1133, 0.1316, 0.2362], ["La", "4e", 0.3776, 0.6256, 0.2557], ["Sb", "4e", 0.2262, 0.6605, 0.9428], ["Sb", "4e", 0.2299, 0.0458, 0.9524], ["S", "4e", 0.0261, 0.6489, 0.446], ["S", "4e", 0.1605, 0.6697, 0.8013], ["S", "4e", 0.1628, 0.0675, 0.8105], ["S", "4e", 0.4255, 0.6471, 0.4455], ["Br", "4e", 0.0554, 0.6198, 0.1298], ["Br", "4e", 0.3385, 0.5632, 0.6595], ["Br", "4e", 0.3441, 0.1786, 0.6684], ["Br", "4e", 0.4198, 0.1227, 0.3655]], "relaxed_in": "MS2", "starting_structure": "a measured one from the Crystallography Open Database", "before_relaxation": {"space_group": "P2_1/c", "cell": {"a": 8.785, "b": 9.236, "c": 17.372, "beta": 104.09}, "sites": [["La", "4e", 0.1139, 0.1351, 0.2366], ["La", "4e", 0.3776, 0.6301, 0.2555], ["Sb", "4e", 0.2269, 0.6602, 0.946], ["Sb", "4e", 0.2304, 0.0446, 0.9536], ["S", "4e", 0.027, 0.6493, 0.4481], ["S", "4e", 0.1606, 0.666, 0.804], ["S", "4e", 0.1632, 0.0655, 0.8117], ["S", "4e", 0.4266, 0.6484, 0.448], ["Br", "4e", 0.0549, 0.6247, 0.1274], ["Br", "4e", 0.3385, 0.5607, 0.6593], ["Br", "4e", 0.3421, 0.1756, 0.6652], ["Br", "4e", 0.4224, 0.1276, 0.3679]]}}, "values": {"volume_Å3_per_atom": 28.95, "density_g_per_cm3": 4.63, "formation_energy_eV_per_atom": -1.405, "band_gap_eV": 2.5, "least_direct_gap_eV": 2.55, "magnetic_order": "none"}, "measured": ["Measured at an unlisted temperature: a = 8.785 Å, b = 9.236 Å, c = 17.372 Å and β = 104.09° (Gout et al., Journal of Solid State Chemistry 158, 218, 2001; COD 1526152). The relaxed volume is 1.6% larger. In the measured cell, the relaxed fractional coordinates put every atom within 0.07 Å of its measured place."], "notes_on_the_results": {"notes": ["Relaxed LaSbS₂Br₂: space group P2_1/c, 48 atoms in the primitive cell, 28.95 Å³ per atom, 4.63 g/cm³", "Neighbours: La1 has 5 S at 2.97 to 3.15 Å and 4 Br (2 at 3.08, 1 at 3.13 and 1 at 3.21 Å). La2 has 3 S (1 at 2.93, 1 at 2.94 and 1 at 3.27 Å) and 6 Br at 3.08 to 3.32 Å [LaS₃Br₆ tricapped trigonal prism]. Sb1 has 3 S (1 at 2.42, 1 at 2.49 and 1 at 2.50 Å) [SbS₃ trigonal pyramid]. Sb2 has 5 S (3 at 2.43 to 2.52 and 2 at 3.26 to 3.34 Å) [SbS₃ trigonal pyramid]. S1 has 3 Sb (1 at 2.50, 1 at 2.52 and 1 at 3.34 Å, the nearest two 91° apart) and 1 La at 3.15 Å. S2 and S3 have 1 Sb at 2.42 to 2.43 Å and 3 La at 2.93 to 3.06 Å. S4 has 3 Sb (1 at 2.49, 1 at 2.50 and 1 at 3.26 Å, the nearest two 91° apart) and 1 La at 3.27 Å. Br1 and Br4 have 2 La at 3.08 to 3.15 Å (89 to 92° apart). Br2 has 3 La (1 at 3.12, 1 at 3.21 and 1 at 3.32 Å). Br3 has 3 La (1 at 3.08, 1 at 3.13 and 1 at 3.19 Å). The shortest Sb–Br distance is 3.57 Å and Sb–Sb 3.57 Å.", "The strongest bonds, judged by their lengths, form layers, and the shortest contact between those is Sb–S at 3.26 Å.", "Formation energy: −1.405 eV per atom, from double hcp La (space group P6_3/mmc), rhombohedral Sb (space group R-3m), orthorhombic S₈ (space group Fddd) and solid Br₂ (space group Cmce).", "Magnetism: no moments survive from a start with parallel spins.", "Band gap (MS2): 2.50 eV, indirect, from a point near k = (0.5, 0.17, 0) to a point near k = (0.22, 0, −0.52). At their nearest, the two edges' k-points lie 0.26 Å⁻¹ apart. The least direct gap is 2.55 eV, at a point near k = (0.34, 0, −0.63). Here k is in the reciprocal axes of the conventional cell."]}, "run_times": {"this_calculation": ["The learned potential PET-MAD, first guess at the structure, which DFT may not use (48 atoms): 16 s on 4 vCPUs (AMD EPYC).", "VASP, MS2 single point (48 atoms, 4 k-points, spin-polarised, light settings): 32 min on 16 vCPUs (AMD EPYC).", "The learned potential PET-OMat, finite-difference Hessian to precondition DFT's relaxation, 2 runs (48 atoms): 13 to 16 s each on 4 vCPUs.", "VASP, MS2 relaxation (48 atoms, 4 k-points, 10 steps): 2.6 h on 16 vCPUs (AMD EPYC).", "VASP, MS2 relaxation (48 atoms, 24 k-points, 4 steps): 85 min on 32 vCPUs (AMD EPYC).", "VASP, MS2 single point with band energies (48 atoms, 12 k-points, bands at 83 k-points): 5.4 h on 16 vCPUs (Intel Xeon).", "Together these used 182 vCPU-hours."]}}